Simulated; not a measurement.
{"formula": "C10H8Cl3N3OS", "space_group": "P-1", "property": "effective masses", "method": {"name": "r²SCAN+rVV10 without spin–orbit coupling or phonons, as the bare bands' conductivity masses, averaged over each edge's carriers at 300 K", "program": "The DFT code and BoltzTraP2 26.3.1"}, "notes": ["A carrier's mass is the harmonic mean over directions.", "The distance to the next band is the least at one k-point, among the states within 0.1 eV of the edge.", "Values are capped at 50 mₑ. A heavier mass is only rough, and the interpolation's noise can make it far too light.", "Coordinates of k are in the reciprocal axes of the conventional cell."], "caution": "The crystal's structure or ground state is in some doubt; see the notes after the results.", "values": {"electron_mass_mₑ": 4.6, "electron_masses_by_direction_mₑ": {"at 19° from [1−10]": 2.2, "at 10° from [110]": 4.8, "normal to the ab plane": "over 50"}, "electron_density_of_states_mass_mₑ": 5.1, "effective_density_of_conduction_states_at_300_K_per_cm3": 2.9e+20, "conduction_bottom_at": "zone-boundary point k = (0, 0.5, 0)", "distance_to_the_next_conduction_band_eV": 0.09, "hole_mass_mₑ": 7.0, "hole_masses_by_direction_mₑ": {"along a": 2.7, "at 13° from [01−1]": 26, "at 24° from the normal to the ac plane": "over 50"}, "hole_density_of_states_mass_mₑ": 7.9, "effective_density_of_valence_states_at_300_K_per_cm3": 5.5e+20, "valence_top_at": "zone-boundary point k = (0, 0.5, 0)", "distance_to_the_next_valence_band_eV": 0.06}, "structure": {"cell": {"a": 7.221, "b": 8.501, "c": 9.905, "alpha": 97.64, "beta": 93.18, "gamma": 99.38}, "sites": [["C", "2i", 0.0015, 0.3352, 0.1712], ["C", "2i", 0.0641, 0.7404, 0.9746], ["C", "2i", 0.245, 0.2768, 0.9633], ["C", "2i", 0.2503, 0.3099, 0.3391], ["C", "2i", 0.3203, 0.3545, 0.1066], ["C", "2i", 0.3308, 0.8754, 0.5898], ["C", "2i", 0.345, 0.7861, 0.4645], ["C", "2i", 0.4107, 0.2451, 0.3801], ["C", "2i", 0.48, 0.8572, 0.6843], ["C", "2i", 0.4927, 0.2867, 0.5229], ["H", "2i", 0.0066, 0.4657, 0.1812], ["H", "2i", 0.0828, 0.8726, 0.9837], ["H", "2i", 0.0958, 0.7137, 0.7586], ["H", "2i", 0.1986, 0.7067, 1.0043], ["H", "2i", 0.2355, 0.1457, 0.9542], ["H", "2i", 0.3367, 0.3215, 0.8877], ["H", "2i", 0.332, 0.4861, 0.1146], ["H", "2i", 0.4593, 0.3279, 0.1318], ["O", "2i", 0.0644, 0.3147, 0.9312], ["N", "2i", 0.152, 0.3822, 0.4314], ["N", "2i", 0.188, 0.2977, 0.2044], ["N", "2i", 0.4188, 0.368, 0.6227], ["S", "2i", 0.2201, 0.4201, 0.591], ["Cl", "2i", 0.166, 0.992, 0.628], ["Cl", "2i", 0.2004, 0.7704, 0.3206], ["Cl", "2i", 0.4883, 0.0379, 0.1547]], "relaxed_in": "r²SCAN+rVV10", "starting_structure": "a measured one from the Crystallography Open Database"}, "ground_state": {"method": "r²SCAN+rVV10", "program": "dft", "energy_above_hull_meV_per_atom": 373, "magnetic_order": "none"}, "notes_on_the_results": {"notes": ["Electrons, whose edge lies at the zone-boundary point k = (0, 0.5, 0): 2.24 mₑ at 19° from [1−10], 4.80 at 10° from [110] and 420 normal to the ab plane, with a harmonic mean of 4.56. Their density-of-states mass, with all bands and valleys, is 5.08 mₑ. At the edge's own wavevector, the next band lies 0.25 eV higher. Among the states within 0.1 eV of the edge, that vertical distance falls to about 0.09 eV.", "Holes, whose edge lies at the zone-boundary point k = (0, 0.5, 0): 2.69 mₑ along a, 26.3 at 13° from [01−1] and 55 at 24° from the normal to the ac plane, with a harmonic mean of 7.02. Their density-of-states mass, with all bands and valleys, is 7.86 mₑ. At the edge's own wavevector, the next band lies 0.14 eV lower. Among the states within 0.1 eV of the edge, that vertical distance falls to about 0.06 eV.", "The remaining notes are on the crystal's structure and ground state.", "Its volume ends 6% smaller than in the measured structure from which it began. The calculation leaves out thermal and zero-point expansion.", "In our tests on crystals of molecules, so narrow a gap in r²SCAN+rVV10 was typically 25 to 40% narrower than HSE06's, which may itself be too narrow."], "on_the_method": {"known_error": "We have no test on crystals of molecules or on bands as narrow as its electrons' and holes', whose masses depend strongly on the functional, and whose real carriers often hop as small polarons."}}, "run_times": {"this_property": ["r²SCAN+rVV10 single point with band energies, 5 runs (52 atoms, 18 k-points): from 17 s (bands at 1 k-point) to 83 s (bands at 292 k-points) on 16 vCPUs (Intel Xeon), summing to 4.3 min.", "BoltzTraP2, band interpolation and Boltzmann transport (52 atoms, 5 bands, 310 irreducible k-points): 3 s on 4 vCPUs (AMD EPYC).", "Together these used 70 vCPU-minutes."]}}